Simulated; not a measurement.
{"formula": "YPdTeO6", "space_group": "P-31c", "property": "band gap", "method": {"name": "HSE06, without phonons or spin–orbit coupling", "program": "dft", "known_error": "In our one test on a magnet of a 4d or 5d metal HSE06's gap was about 2 eV wider than the measured one, and in 44 magnetic insulators of 3d metals it missed by 0.7 eV on average."}, "notes": ["HSE06's band edges were sought on its k-mesh, at points where the ground state's bands lie at or near their edges, and where its own levels pointed to a narrower gap. So a place that symmetry doesn't fix is usually taken from those bands, and is only rough.", "Spin–orbit coupling, which is left out, may change this gap.", "Coordinates of k are in the reciprocal axes of the conventional cell.", "The remaining notes are on the crystal's structure and ground state.", "r²SCAN can choose the wrong magnetic order, or give one to a crystal that really has none."], "caution": "The crystal's structure or ground state is in some doubt; see the notes after the results.", "values": {"band_gap_eV": 2.15, "gap_type": "indirect", "valence_top_at": "A", "conduction_bottom_at": "M", "least_direct_gap_eV": 2.24, "least_direct_gap_at": "near k = (0.17, 0.17, 0.33)", "band_gap_with_spin_orbit_eV": null, "sizes_of_the_largest_moments_within_atomic_spheres_μB": {"Pd": 0.58}}, "structure": {"cell": {"a": 5.25, "c": 9.664}, "sites": [["Y", "2b", 0, 0, 0], ["Pd", "2c", "1/3", "2/3", 0.25], ["Te", "2d", "2/3", "1/3", 0.25], ["O", "12i", 0.024, 0.3674, 0.6377]], "relaxed_in": "r²SCAN", "starting_structure": "a calculated one from the Alexandria database"}, "ground_state": {"method": "r²SCAN", "program": "dft", "energy_above_hull_meV_per_atom": 16, "band_gap_eV": 0.75, "band_gap_with_spin_orbit_eV": 0.75, "magnetic_order": "antiferromagnetic"}, "notes_on_the_results": {"notes": ["HSE06 with spin–orbit coupling isn't set up here for magnets. The change that the coupling makes in r²SCAN would leave a gap of 2.15 eV, but what it does to this partly filled shell there needn't hold in HSE06.", "The remaining notes are on the crystal's structure and ground state.", "A distortion to a lower symmetry strains the crystal by up to 1.9% and shifts atoms by up to 0.07 Å, which is averaged out in the structure that is given."]}, "run_times": {"this_property": ["HSE06 single point with band energies (18 atoms, 32 k-points, bands at 1 k-point, spin-polarised): 82 s on 16 vCPUs (AMD EPYC)."]}}